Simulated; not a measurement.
{"formula": "Na5Pr4Si4O16F", "space_group": "I-4", "property": "refractive index and optical absorption", "method": {"name": "r²SCAN by independent particles, moved to HSE06's gap, without excitons, local fields, phonons or spin–orbit coupling", "program": "our DFT code"}, "notes": ["The 4f electrons of Pr are held in the core, so every transition from or to them is missing, and the real crystal can absorb light below these onsets.", "The onsets share the error of HSE06's gap. In our tests on 19 crystals other than halides to which it gave over 6 eV, HSE06 missed the measured gap, mostly an edge of absorption, by 0.65 eV on average, and was usually too narrow.", "The remaining notes are on the crystal's structure and ground state.", "Pr is calculated as trivalent, with its 4f electrons held in the core, so their moment and levels are left out. Its PAW file is pslibrary's, regenerated with an added f projector that was set by agreement with VASP.", "Pr's filled 4f level can really lie above the anions' bands, and narrow the gap greatly.", "The gap in r²SCAN is usually too narrow, unless a real 4f level lies inside it."], "structure": {"cell": {"a": 12.019, "c": 5.495}, "sites": [["Na", "2a", 0, 0, 0], ["Na", "8g", 0.0885, 0.3947, 0.4839], ["Pr", "8g", 0.1177, 0.8155, 0.48], ["Si", "8g", 0.1008, 0.2478, 0.991], ["O", "8g", 0.0371, 0.2183, 0.7378], ["O", "8g", 0.0452, 0.1832, 0.22], ["O", "8g", 0.1052, 0.3825, 0.0333], ["O", "8g", 0.2018, 0.7715, 0.0493], ["F", "2b", 0, 0, 0.5]], "relaxed_in": "r²SCAN", "starting_structure": "a calculated one from the Materials Project"}, "values": {"refractive_index_at_long_wavelengths": 1.71, "electronic_permittivity": 2.93, "refractive_index_at_589_nm": 1.73, "refractive_index_at_589_nm_by_polarisation": {"across c": 1.73, "along c": 1.72}, "birefringence_at_long_wavelengths": 0.011, "birefringence_at_589_nm": 0.011, "abbe_number": 56, "onset_of_direct_absorption_at_1_per_μm_eV": 6.62, "onset_above_band_gap_eV": 0.38, "onset_of_direct_absorption_at_10_per_μm_eV": 7.32, "direct_absorption_at_589_nm_per_μm": 0, "efficiency_of_an_ideal_solar_cell_0.5_μm_thick_by_direct_absorption_percent": 0.0}, "ground_state": {"method": "r²SCAN", "program": "our DFT code", "energy_above_hull_meV_per_atom": 0, "magnetic_order_without_4f_moments": "none"}, "notes_on_the_results": {"notes": ["Every transition is moved up by 0.97 eV, which makes the least direct gap 6.27 eV, as in HSE06. The band gap in HSE06 is 6.24 eV, and without phonons nothing is absorbed between the two.", "The transition across r²SCAN's least direct gap, at Γ, is forbidden or nearly so: its Kane energy 2|p|²/m is under 0.01 eV. The first transition at that point whose mean Kane energy is 1 eV or more lies 0.36 eV higher.", "Direct absorption that is under 1 per μm, but can still matter in a thick piece, begins at the least direct gap of 6.27 eV.", "Some polarisation reaches 1 per μm at 6.42 eV, and at 6.67 eV all of them do, a spread of 0.25 eV. By axis, it is first reached at 6.67 eV across c and 6.42 eV along c.", "Up to 13 eV, the mean ε₂, smoothed, has peaks of 4.1 at 9.7 eV and 3.8 at 10.5 eV."], "on_the_method": {"known_error": "We have no test with 4f electrons held in the core, and in our tests on 54 other crystals with direct gaps over 1.2 eV, it missed the refractive index measured below the gap by 3% on average."}}, "run_times": {"this_property": ["Our DFT code, HSE06 single point with band energies (30 atoms, 24 k-points, bands at 2 k-points): 2.2 min on 16 vCPUs (AMD EPYC).", "Our DFT code, r²SCAN single point with independent-particle optics, 2 runs (30 atoms, 45 k-points): 45 s (1 k-point for the optics, 76 empty bands) and 13 min (107 empty bands) on 4 vCPUs (AMD EPYC).", "Together these used 90 vCPU-minutes."]}}